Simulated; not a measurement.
{"formula": "Y4Hf3O12", "space_group": "P-1", "property": "point defect", "of": {"defect": "Y on Hf's site", "site": ["Hf", "2i", 0.1073, 0.1426, 0.9055]}, "method": {"name": "r²SCAN supercell at one k-point, searched from several starting structures in PBEsol, relaxed in VASP, given its energies by single points in our DFT code, corrected for its size, and set against HSE06's band edges", "program": "VASP 6.6.1 for the supercells' structures, with our DFT code for their energies, our DFT code for the band edges and the permittivity, and pydefect 0.10.1 for the correction", "known_error": "This sort of defect wasn't checked systematically, but donors' levels deeper than 0.1 eV were 0.4 eV from measured ones on average, and anion vacancies' 0.6 eV, and localised holes were up to 0.8 eV too deep; formation energies were 0.5 eV off for Schottky and Frenkel pairs, nearly all in halides, and a like calculation of neutral oxygen vacancies was 0.8 eV off. All those tests but the oxygen vacancies' had VASP's energies for the supercells, and not our DFT code's. The cells weren't relaxed again in our DFT code, which would usually change the energies only slightly. A capture's relaxation and emission peak are more sensitive to that."}, "notes": ["The remaining notes are on the crystal's structure and ground state.", "The gap in r²SCAN is typically 20 to 30% too narrow, by our tests."], "caution": "Some of these results are doubtful; see the notes after them.", "values": {"host_band_gap_eV": 6.12, "stable_charges": null, "transition_levels": [{"charges": "+1/0", "above_valence_band_eV": null, "below_conduction_band_eV": null}, {"charges": "0/-1", "above_valence_band_eV": null, "below_conduction_band_eV": null}], "formation_energy_with_fermi_level_at_valence_band_top_eV": {"+1": null, "0": 1.06, "-1": 2.18}, "formation_energy_with_fermi_level_in_mid_gap_eV": -0.88, "growth_for_these_energies": {"favours_the_defect": "most", "chemical_potentials_from_elements_at_0_K_eV": {"Y": -8.03, "Hf": -9.37}, "in_equilibrium_with": ["O₂ gas at 1000 K and 1 bar", "solid Y₂O₃ from the Materials Project"]}, "opposite_growth": {"chemical_potentials_from_elements_at_0_K_eV": {"Y": -1.13, "Hf": -0.05}, "in_equilibrium_with": ["solid Y₂Hf₄O₁₁ from our own calculations", "solid Hf₆O (structure by analogy)"], "adds_to_formation_energy_eV": 2.42}, "unpaired_electrons": {"+1": null, "0": 1, "-1": 0}, "capture_of_a_carrier": {"charge_before": 0, "captures": "electron", "zero_phonon_line_eV": 5.0, "relaxation_energy_eV": 1.39, "mean_phonon_energy_meV": 56, "huang_rhys_factor": 24.6, "classical_barrier_to_nonradiative_capture_eV": 2.35, "emission_peak_if_radiative_eV": 3.61, "emission_width_at_300_K_eV": 0.74}}, "structure": {"cell": {"a": 6.336, "b": 6.432, "c": 12.714, "alpha": 99.26, "beta": 99.21, "gamma": 99.31}, "sites": [["Y", "2i", 0.1139, 0.1332, 0.4016], ["Y", "2i", 0.1909, 0.3888, 0.6822], ["Y", "2i", 0.2045, 0.3902, 0.1815], ["Y", "2i", 0.358, 0.6951, 0.9483], ["Hf", "2i", 0.1073, 0.1426, 0.9055], ["Hf", "2i", 0.3525, 0.6708, 0.4476], ["Hf", "2i", 0.4911, 0.9929, 0.7467], ["O", "2i", 0.0647, 0.8337, 0.9622], ["O", "2i", 0.0698, 0.4129, 0.8426], ["O", "2i", 0.0916, 0.8182, 0.4615], ["O", "2i", 0.0952, 0.4338, 0.343], ["O", "2i", 0.1796, 0.0545, 0.7165], ["O", "2i", 0.1851, 0.0328, 0.2039], ["O", "2i", 0.3132, 0.402, 0.028], ["O", "2i", 0.3287, 0.423, 0.534], ["O", "2i", 0.4223, 0.076, 0.9046], ["O", "2i", 0.4263, 0.7005, 0.2944], ["O", "2i", 0.4273, 0.6835, 0.7783], ["O", "2i", 0.476, 0.1161, 0.4106]], "relaxed_in": "r²SCAN", "starting_structure": "a guess, made by putting other elements into another crystal's structure, and relaxing or resizing it with learned potentials"}, "ground_state": {"method": "r²SCAN", "program": "our DFT code", "energy_above_hull_meV_per_atom": 10, "magnetic_order": "none"}, "notes_on_the_results": {"notes": ["Charges from +1 to −1 were calculated, in a supercell of 114 atoms whose images lie 9.7 Å apart. There, at one mean-value k-point, away from Γ, VASP relaxed eleven defect structures with PBEsol, and then, with r²SCAN, the best at each charge that the defect held. A relaxation stops, often at its first step in the second functional, once it is predicted to gain under 4 meV more in the first or 8 meV in the second, and that gain is counted. One that runs out of steps may have up to 50 meV left. The size correction (after Kumagai and Oba) uses a static permittivity of 17 to 21 by axis. Of three sites it is on the one that is lowest at a charge of −1, by 0.11 and 0.58 eV in PBEsol. Its other charges were started only there, and on another site its levels may differ.", "Aligned by the mean electrostatic potential, HSE06's valence-band top lies 0.73 eV below r²SCAN's, and its conduction-band bottom 0.34 eV above r²SCAN's, whose gap is 5.05 eV with the supercell's settings. These values leave out spin–orbit coupling, which hardly changes the ground state's gap. Unless it is said below, a deep level stays put while those edges move, so its depth changes by that edge's shift.", "The formation energies and levels are from single points in our DFT code with r²SCAN, at the same k-point, on the structures that VASP relaxed: the perfect cell's and the defect's at charges of +1, 0 and −1, and also as the trapped hole distorts it. The elements' energies are our DFT code's too, as the chemical potentials are. The structures, the spins, the orbitals that decide which states count and the relaxation that follows a capture are VASP's. So are r²SCAN's own gap and band edges above, and the energy by which the perfect crystal traps a carrier, which therefore compares only roughly with the energies here.", "The level (+1/0) isn't settled, since if the localised hole comes out too deep, it comes out too near the valence band. At the level (0/−1) the hole is localised on a pair of O that were 2.60 Å apart. Its energy is taken from the orbital that it empties, in the distorted cell with that orbital filled, since r²SCAN would spread it out, and moves with the valence-band top from r²SCAN to HSE06.", "At a charge of −1, it has 7 O at 2.20 to 2.54 Å, where Hf had 7 O at 2.06 to 2.51 Å. At a charge of +1, it has 7 O at 2.18 to 2.43 Å, where Hf had 7 O at 2.06 to 2.51 Å, and lies 0.3 Å off the site, and two O have formed a bond of 1.53 Å. At a charge of 0 the defect has the localised hole. It is shared by two O, which close from 2.60 to 2.31 Å and hold 46% and 30% of its orbital.", "At a charge of 0 the defect can capture an electron from the conduction-band bottom, which frees 5.00 eV. The atoms then move, by 3.6 amu^½ Å in mass-weighted distance, and give 1.39 eV to phonons, so the emission peaks at 3.61 eV. Of that relaxation, 0.31 eV is the correction for the cell's size, mostly for the ions' polarisation beyond it. The motion and its forces are only those within the cell. By the forces that set off that motion, the phonons' mean energy is 56 meV, and so the Huang–Rhys factor is 25. That makes the band 0.66 eV wide at half its height in the cold, and 0.74 eV at 300 K. The two states' parabolas cross 2.3 eV up, which is the classical barrier to capture without light. Any error in HSE06's gap passes into these energies. Stiff modes rule the phonons' mean energy, so the Huang–Rhys factor is a lower bound. The electron is taken from its band's edge, though by this method it first traps itself in this crystal, by 0.70 eV, which would lower the zero-phonon line by as much. In our tests in GaN, this method's emission peaks were 0.15 to 0.9 eV too low.", "By this method a hole also traps itself in the perfect crystal, by 0.72 eV, so no more than the rest of its depth binds it to the defect.", "O₂ is taken as no richer than at 1000 K and 1 bar, and all else is at 0 K. With the Fermi level less than 3.93 eV below the conduction-band bottom its energy is below zero, so it would form until it had pushed the Fermi level back.", "The charge 0 is stable by only 0.27 eV, which is within this method's error, so it may not be stable at all. This Y has no valence electron left to give once the defect's charge is −1, so at +1 the further holes are on the host's atoms. Only the nearest neighbours are listed, so longer bonds may be left out. Where Y has a partly filled d shell, its levels are less sure, since r²SCAN misplaces such a shell. HSE06 often makes so wide a gap too narrow, by a few tenths of an eV or, in the widest, by over 2 eV, so levels may lie further from one edge or both than is given, and one just inside the true gap may be missed. The edges' error also passes into the formation energies of charged states, and of those with a shallow or localised carrier.", "With two or more holes, this defect may have a lower structure than the search found, since two O atoms can then bond, and not every pair was tried. So the values that this is likeliest to change aren't given, and the others are for the structures that were found.", "The remaining notes are on the crystal's structure and ground state.", "The crystal lies 10 meV per atom above another structure of this formula, one from our own calculations in space group P-1 too but with its atoms arranged differently."]}, "run_times": {"this_property": ["Our DFT code, r²SCAN single point (38 atoms, 24 k-points): 10 s on 16 vCPUs (AMD EPYC).", "Our DFT code, HSE06 single point with band energies (38 atoms, 12 k-points, bands at 6 k-points): 7.8 min on 16 vCPUs (AMD EPYC).", "Our DFT code, r²SCAN single point with band energies (38 atoms, 50 k-points, bands at 4 k-points): 20 s on 16 vCPUs (Intel Xeon).", "Our DFT code, r²SCAN DFPT Γ-point phonons, permittivity and Born charges with their ground state (38 atoms, 24 k-points, further k-points of its own for the field's response): 3.6 min on 16 vCPUs (AMD EPYC).", "pydefect, finite-size charge corrections, 20 runs: 2 to 5 s each on 4 vCPUs (AMD EPYC), summing to 67 s.", "Our DFT code, r²SCAN single point, 5 runs (114 atoms, 1 k-point): from 69 s to 2.8 min (charged cell) on 4 vCPUs (Intel Xeon), summing to 10 min.", "Our DFT code, r²SCAN single point with band energies (38 atoms, 50 k-points, bands at 13 k-points): 3.6 min on 4 vCPUs (Intel Xeon).", "Its runs, timed or not, include those on the perfect crystal, and any on an element, but not those behind its hull of competing phases."]}}